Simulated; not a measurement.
{"formula": "MnRhIr2", "space_group": "I4/mmm", "property": "orbital make-up of the electronic states", "method": {"name": "r²SCAN, with Löwdin's projections of the states", "program": "our DFT code", "known_error": "In our tests on 61 crystals, our DFT code and VASP agreed within 0.05 eV on a centre and 1 point on a share nine times in ten, but another choice of orbitals often changes a share by 10 to 60% of itself, and typically moves a centre by 0.1 eV, or by 0.3 for an early metal's d and 0.7 for a metal's p."}, "notes": ["Our DFT code projects the states on free atoms' orbitals, made orthogonal by Löwdin's method, and our own script averages over energy, so counts and shares are approximate.", "A shell's centre is the mean energy of the middle 80% of its filled states, over all its element's atoms, and its marks are the means around their 10% and 90% points. Its count includes its share of the bonds, so a formally empty shell has one too.", "Energies are from the Fermi level, and states are counted down to −12 eV. A shell may have gaps between its marks, so its centre is a mean and needn't be a level. Weight in a distant band can pull a mark far out, and the centre too.", "Densities of states are of both spins, and are converged to about 5%, except beside narrow peaks and in dips. Those at the Fermi level are averaged over about 0.1 eV, so beside a steep edge they take in its tail.", "The rest of the states lies in shells that aren't named, such as most elements' outer s, or in no orbital, as between the atoms. Most metals' empty p shells aren't projected on, so their neighbours' counts and shares take in part of that weight.", "These states are calculated without spin–orbit coupling, which would split Ir 5d.", "The remaining notes are on the crystal's structure and ground state.", "r²SCAN can give a metal moments that are too large, or that the real one lacks, and can choose the wrong order."], "values": {"filled_shells": {"Mn 3d": {"electrons_per_atom": 5.6, "centre_eV": -2.97, "lower_mark_eV": -5.4, "upper_mark_eV": -1.0}, "Rh 4d": {"electrons_per_atom": 8.2, "centre_eV": -3.31, "lower_mark_eV": -5.9, "upper_mark_eV": -0.9}, "Ir 5d": {"electrons_per_atom": 7.9, "centre_eV": -3.47, "lower_mark_eV": -6.0, "upper_mark_eV": -0.8}}, "states_at_the_fermi_level_per_eV_per_atom": 1.03, "mean_states_per_eV_per_atom_in_ranges_from_the_fermi_level": {"−1.5 to 0 eV": 1.06, "−0.3 to 0 eV": 0.92, "0 to 0.3 eV": 1.0, "0 to 1.5 eV": 0.79}, "shares_at_the_fermi_level_percent": {"Ir 5d": 54, "Rh 4d": 23, "Mn 3d": 15, "the rest": 8}, "states_at_the_fermi_level_per_eV_per_atom_of_its_element": {"Mn 3d": 0.6, "Rh 4d": 0.96, "Ir 5d": 1.11}}, "structure": {"cell": {"a": 3.809, "c": 7.643}, "sites": [["Mn", "2a", 0, 0, 0], ["Rh", "2b", 0, 0, 0.5], ["Ir", "4d", 0, 0.5, 0.25]], "relaxed_in": "r²SCAN", "starting_structure": "a calculated one from the Alexandria database"}, "ground_state": {"method": "r²SCAN", "program": "our DFT code", "energy_above_hull_meV_per_atom": 21, "magnetic_order": "antiferromagnetic"}, "notes_on_the_results": {"notes": ["Within 1.5 eV of the Fermi level the density of states, per eV and atom and averaged over about 0.1 eV, is highest (1.52) at the lower end of that range. Within 1.5 eV of the Fermi level it is lowest (0.25) at the upper end of that range."]}, "run_times": {"this_property": ["Our DFT code, r²SCAN single point with density of states (8 atoms, 405 k-points, 2,601-point k-mesh for the density of states, spin-polarised): 21 s on 16 vCPUs (Intel Xeon)."]}}